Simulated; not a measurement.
{"material": "amorphous SiO₂/largely crystalline HfO₂ with an oxide layer of 50% Ac and 50% Tl, at 3.6×10¹⁴ cations/cm²", "family": "thinner and thicker dipole layers between amorphous silica and largely crystalline hafnia", "design": {"dopant": "Ac", "codopant": "Tl", "share": 50, "cations": 4}, "added_cations_1e14_per_cm2": {"Ac": 1.81, "Tl": 1.81}, "method": "Learned potentials made this structure. NEP89 quenched the two films, and PET-MAD relaxed them, and then, with every mass set to 25 u, melted the middle of the stack at 5000 K, held it at 3200 K for 4.5 ps, cooled it to 1400 K in 9 ps and then to 100 K, and relaxed it. r²SCAN at 500 eV (PAW, Γ point, dipole correction) then relaxed it for up to 12 steps, towards 0.12 eV/Å. Atoms tagged 0 stayed where the potentials put them, and those tagged 2 moved as one body. The undoped stacks' and crystalline oxides' values were calculated beforehand in the DFT code, with the same PAW files. A threshold shift is the vacuum step of a blank, which is the same stack with a layer of HfO₂, less this stack's. The blank's layer has as many cations as this one. What HSE06 adds to the blank is taken from a blank with eight. No cell was tested for whether bonds still join the silica to the hafnia.", "check_against_measurements": "At this dose the method failed its check. With La, Al and Y, mean shifts from the blank were 0.165 V off, where predicting no shift gives 0.166, though the three came out in the measured order. From the stack with no layer, which wasn't the check's zero, they were 0.05 V off. The measured values were interpolated or scaled from other doses, and the other elements and quantities are unchecked at this one. No measured shift was compared for Ac. No measured shift was compared for Tl.", "limits": "There is no silicon channel, gate metal or fixed charge, and the layer was put at the interface by hand. The potentials have no explicit long-range electrostatics. PET-MAD's energies favour large dipoles more than r²SCAN's do, so it probably exaggerates differences between layers. The slab's free faces can set its gap. The melt's height is fixed by an assumed volume for each oxide, which the added thickness mostly repeats.", "note": "This is one small glass. Its step scatters from glass to glass by 0.6 to 1.2 V, depending on the layer, so only the mean of many is a prediction. A state's shares are as the DFT code divides it among the atoms, and another division would give other shares.", "zero_of_the_shifts": "The blank only adds HfO₂ to HfO₂, which should shift nothing, yet its vacuum step lies 0.21 ± 0.05 V from that of the stack with no layer, for an unknown cause. So the zero of these shifts is unsure by about that much, and those from the blank were mostly more negative than the measured ones.", "threshold_shift_of_all_cells_V": {"mean": -0.551, "standard_error": 0.073, "cells": 127, "mean_from_the_stack_with_no_layer": -0.332}, "r2SCAN": {"vacuum_step_hafnia_less_silica_eV": -0.953, "slab_gap_eV": 3.196, "highest_filled_state_shares": {"Si": 0.04, "O": 0.71, "Hf": 0.0, "Ac": 0.0, "Tl": 0.24}, "lowest_empty_state_shares": {"Si": 0.28, "O": 0.55, "Hf": 0.02, "Ac": 0.01, "Tl": 0.14}, "threshold_shift_V": -0.983, "largest_force_left_eV_per_angstrom": 0.113, "dopants": {"Ac": {"effective_coordination_number": 5.85, "oxygen_bond_angstrom": 2.546, "share_of_its_oxygens_on_Si": 0.4, "share_of_its_oxygens_on_Hf": 0.9}, "Tl": {"effective_coordination_number": 4.04, "oxygen_bond_angstrom": 2.776, "share_of_its_oxygens_on_Si": 0.56, "share_of_its_oxygens_on_Hf": 0.44}}, "Si_O_Si_bridges": 44, "oxygens_on_one_Si": 7, "O_O_bonds": 0}, "structure_from_the_learned_potentials": {"cell_angstrom": [10.5, 10.5, 28.0], "elements": "Si O O O O Si Si O O O Si O Si O O Si Si O Si Si O O O O O O O Si O O Si O O O O O O O Si O Si Si O O Si O Si O O O O Si O O O O Si O O O Si O O Si O O Si O O Si Si Si O Hf Hf O O O O O O O O Hf O Hf O O O O O Hf O Hf O Hf O O O O O Hf Hf O O Hf Hf O O O O O Hf Hf O O O O Hf Hf O O O O Hf Hf O O O O Hf Hf O O Hf Hf O Hf Hf O O O Hf O O Ac O Tl O Tl Ac O", "tags": "00000101101101110010101010110010110000110110010101101101111000011010010022122212111111222121212112212111221211122211112212211211122222211221221111111111", "positions_angstrom": [[2.89, 8.423, 5.779], [7.888, 6.806, 6.128], [8.286, 2.009, 7.106], [9.665, 8.575, 5.631], [4.387, 8.602, 5.204], [0.16, 3.022, 14.455], [6.776, 9.222, 8.661], [4.19, 3.52, 9.815], [1.784, 3.984, 11.05], [8.072, 8.752, 7.797], [0.784, 0.308, 14.952], [9.193, 7.32, 10.401], [1.938, 3.24, 6.846], [7.346, 0.063, 9.441], [6.033, 7.59, 12.205], [8.776, 5.872, 9.972], [1.843, 8.073, 8.32], [3.144, 2.26, 6.367], [5.965, 5.962, 11.612], [1.388, 6.0, 6.321], [6.127, 2.075, 10.531], [4.971, 0.527, 5.614], [2.292, 10.174, 14.571], [1.742, 9.541, 5.422], [9.691, 4.653, 10.643], [8.966, 5.626, 8.316], [7.233, 5.558, 10.662], [0.194, 3.704, 11.448], [0.643, 9.047, 7.779], [0.4, 2.81, 6.542], [0.714, 1.134, 10.023], [2.182, 4.626, 6.083], [3.79, 9.129, 11.264], [0.016, 3.906, 13.06], [7.006, 9.18, 5.369], [5.868, 2.868, 6.058], [1.496, 6.551, 7.853], [10.315, 5.756, 6.024], [2.109, 8.999, 11.151], [5.973, 8.474, 9.814], [8.16, 8.385, 6.203], [6.865, 0.701, 10.815], [9.224, 3.126, 15.261], [10.125, 0.452, 6.152], [8.85, 5.644, 6.692], [2.276, 1.632, 9.97], [0.329, 9.528, 6.241], [2.028, 7.993, 9.898], [4.987, 1.571, 8.118], [10.416, 2.131, 11.041], [1.698, 8.378, 12.589], [9.874, 1.693, 7.123], [1.033, 10.182, 10.74], [7.016, 0.14, 12.227], [2.157, 7.042, 5.344], [4.6, 6.434, 10.738], [4.973, 8.02, 11.0], [0.082, 9.373, 14.515], [0.328, 1.474, 13.939], [5.635, 9.435, 7.534], [4.702, 1.822, 6.525], [6.578, 3.609, 8.42], [3.113, 8.473, 7.396], [1.578, 8.693, 14.195], [0.05, 3.372, 17.485], [1.97, 3.516, 8.431], [2.598, 3.226, 9.863], [10.328, 1.296, 8.608], [8.047, 4.34, 6.228], [5.454, 2.728, 9.188], [7.188, 3.207, 6.95], [5.518, 9.542, 5.921], [3.55, 2.198, 20.968], [0.05, 0.728, 22.361], [1.798, 7.557, 17.396], [7.046, 2.197, 20.973], [5.295, 4.685, 22.738], [5.301, 7.126, 22.789], [5.306, 8.851, 19.097], [5.302, 9.934, 22.734], [3.6, 8.882, 17.125], [7.012, 1.233, 16.95], [0.582, 0.883, 16.461], [3.616, 10.278, 18.618], [5.359, 0.85, 18.794], [0.079, 4.983, 18.677], [0.047, 4.726, 20.781], [0.044, 7.449, 20.976], [0.055, 9.977, 20.777], [8.966, 0.862, 18.487], [1.803, 9.932, 22.732], [5.193, 7.594, 17.241], [3.547, 4.726, 20.783], [3.518, 5.037, 18.711], [0.048, 2.2, 20.975], [7.035, 4.929, 18.779], [1.83, 8.84, 19.087], [3.548, 7.447, 20.979], [8.796, 4.685, 22.737], [7.17, 3.871, 17.072], [7.052, 7.445, 20.97], [1.89, 2.412, 17.34], [8.965, 7.581, 17.198], [5.559, 6.344, 15.681], [1.802, 1.873, 22.785], [3.551, 0.727, 22.36], [5.286, 2.412, 17.246], [8.794, 7.13, 22.796], [8.817, 8.889, 19.105], [1.527, 3.384, 15.273], [8.68, 3.564, 19.132], [3.554, 9.972, 20.778], [7.048, 5.979, 22.365], [8.796, 3.315, 21.264], [5.305, 3.591, 19.047], [5.414, 6.156, 18.661], [3.486, 3.762, 17.142], [8.433, 6.759, 15.556], [7.047, 0.73, 22.364], [8.798, 8.565, 21.261], [7.023, 8.661, 17.15], [1.796, 4.682, 22.737], [8.802, 9.938, 22.729], [0.185, 6.293, 17.131], [8.707, 2.486, 17.278], [1.798, 8.563, 21.261], [0.097, 8.833, 17.152], [1.774, 0.901, 18.776], [3.614, 1.228, 17.019], [5.296, 1.878, 22.791], [5.297, 3.317, 21.263], [5.301, 8.563, 21.262], [1.792, 7.124, 22.791], [7.049, 9.975, 20.78], [0.043, 5.978, 22.367], [7.06, 10.174, 18.568], [1.893, 3.619, 19.114], [1.799, 3.315, 21.261], [3.545, 5.977, 22.368], [1.804, 6.147, 18.996], [8.796, 1.878, 22.79], [7.049, 4.723, 20.782], [0.112, 10.175, 18.651], [8.646, 6.116, 18.594], [3.407, 6.323, 17.08], [3.663, 4.977, 14.921], [5.708, 5.017, 12.868], [8.701, 8.321, 12.528], [1.995, 7.476, 15.13], [5.315, 0.468, 14.384], [7.339, 4.93, 14.746], [5.265, 3.173, 15.315]]}, "structure_after_r2SCAN": {"cell_angstrom": [10.5, 10.5, 28.0], "elements": "Si O O O O Si Si O O O Si O Si O O Si Si O Si Si O O O O O O O Si O O Si O O O O O O O Si O Si Si O O Si O Si O O O O Si O O O O Si O O O Si O O Si O O Si O O Si Si Si O Hf Hf O O O O O O O O Hf O Hf O O O O O Hf O Hf O Hf O O O O O Hf Hf O O Hf Hf O O O O O Hf Hf O O O O Hf Hf O O O O Hf Hf O O O O Hf Hf O O Hf Hf O Hf Hf O O O Hf O O Ac O Tl O Tl Ac O", "tags": "00000101101101110010101010110010110000110110010101101101111000011010010022122212111111222121212112212111221211122211112212211211122222211221221111111111", "positions_angstrom": [[2.89, 8.423, 5.779], [7.888, 6.806, 6.128], [8.286, 2.009, 7.106], [9.665, 8.575, 5.631], [4.387, 8.602, 5.204], [0.45, 2.887, 14.261], [6.776, 9.222, 8.661], [4.218, 3.511, 9.812], [1.82, 4.014, 10.987], [8.072, 8.752, 7.797], [0.959, 0.196, 14.737], [9.258, 7.339, 10.402], [1.938, 3.24, 6.846], [7.352, 0.087, 9.383], [5.986, 7.542, 12.182], [8.807, 5.912, 9.954], [1.843, 8.073, 8.32], [3.144, 2.26, 6.367], [5.97, 5.952, 11.513], [1.388, 6.0, 6.321], [6.167, 2.066, 10.526], [4.971, 0.527, 5.614], [2.448, 10.032, 14.379], [1.742, 9.541, 5.422], [9.682, 4.668, 10.644], [8.966, 5.626, 8.316], [7.252, 5.613, 10.568], [0.239, 3.726, 11.373], [0.643, 9.047, 7.779], [0.4, 2.81, 6.542], [0.738, 1.13, 10.003], [2.182, 4.626, 6.083], [3.803, 9.139, 11.221], [0.131, 3.885, 12.986], [7.006, 9.18, 5.369], [5.868, 2.868, 6.058], [1.496, 6.551, 7.853], [10.315, 5.756, 6.024], [2.131, 8.992, 11.101], [6.001, 8.504, 9.834], [8.16, 8.385, 6.203], [7.051, 0.772, 10.781], [9.547, 2.933, 15.09], [10.125, 0.452, 6.152], [8.85, 5.644, 6.692], [2.304, 1.625, 9.952], [0.329, 9.528, 6.241], [2.057, 7.973, 9.873], [4.987, 1.571, 8.118], [10.443, 2.158, 10.981], [1.716, 8.249, 12.458], [9.874, 1.693, 7.123], [1.057, 10.176, 10.709], [7.404, 0.285, 12.181], [2.157, 7.042, 5.344], [4.619, 6.434, 10.62], [4.967, 8.011, 10.966], [0.219, 9.262, 14.362], [0.581, 1.356, 13.68], [5.635, 9.435, 7.534], [4.702, 1.822, 6.525], [6.578, 3.609, 8.42], [3.113, 8.473, 7.396], [1.716, 8.558, 14.055], [0.464, 3.264, 17.219], [1.97, 3.516, 8.431], [2.633, 3.214, 9.838], [10.328, 1.296, 8.608], [8.047, 4.34, 6.228], [5.477, 2.711, 9.193], [7.188, 3.207, 6.95], [5.518, 9.542, 5.921], [3.986, 2.102, 20.658], [0.485, 0.631, 22.052], [2.215, 7.431, 17.138], [7.481, 2.101, 20.663], [5.73, 4.589, 22.428], [5.736, 7.03, 22.479], [5.734, 8.736, 18.78], [5.737, 9.838, 22.424], [4.026, 8.755, 16.802], [7.44, 1.069, 16.697], [0.791, 0.803, 16.234], [4.032, 10.148, 18.296], [5.764, 0.73, 18.489], [0.483, 4.877, 18.377], [0.482, 4.629, 20.471], [0.48, 7.353, 20.666], [0.49, 9.88, 20.467], [9.362, 0.734, 18.285], [2.238, 9.835, 22.422], [5.625, 7.464, 16.918], [3.983, 4.63, 20.473], [3.947, 4.916, 18.406], [0.483, 2.104, 20.665], [7.447, 4.816, 18.471], [2.267, 8.734, 18.792], [3.983, 7.35, 20.669], [9.231, 4.589, 22.427], [7.542, 3.7, 16.798], [7.488, 7.348, 20.66], [2.291, 2.295, 17.066], [9.381, 7.432, 16.828], [5.998, 6.184, 15.419], [2.237, 1.777, 22.475], [3.986, 0.631, 22.05], [5.722, 2.281, 16.978], [9.229, 7.033, 22.486], [9.244, 8.756, 18.797], [1.872, 3.203, 14.989], [9.101, 3.467, 18.842], [3.989, 9.875, 20.468], [7.484, 5.883, 22.055], [9.232, 3.219, 20.954], [5.72, 3.482, 18.759], [5.84, 6.039, 18.348], [3.906, 3.626, 16.845], [8.868, 6.572, 15.199], [7.482, 0.633, 22.054], [9.233, 8.469, 20.951], [7.462, 8.51, 16.837], [2.231, 4.585, 22.427], [9.237, 9.842, 22.419], [0.612, 6.163, 16.835], [9.116, 2.329, 17.054], [2.233, 8.466, 20.951], [0.526, 8.7, 16.868], [2.183, 0.773, 18.448], [4.02, 1.094, 16.704], [5.731, 1.782, 22.481], [5.732, 3.221, 20.953], [5.736, 8.467, 20.952], [2.227, 7.028, 22.481], [7.484, 9.879, 20.47], [0.479, 5.881, 22.057], [7.484, 10.032, 18.262], [2.333, 3.497, 18.811], [2.234, 3.219, 20.951], [3.98, 5.881, 22.058], [2.227, 6.023, 18.709], [9.231, 1.782, 22.48], [7.484, 4.626, 20.472], [0.508, 10.048, 18.354], [9.043, 5.998, 18.242], [3.823, 6.205, 16.789], [4.004, 4.859, 14.671], [5.754, 4.912, 12.692], [8.712, 8.332, 12.563], [2.255, 7.347, 14.916], [5.342, 0.482, 14.189], [7.69, 4.692, 14.444], [5.672, 2.951, 15.016]]}, "run_times": ["melt and quench of 2 cells with the learned potential PET-MAD, 64 runs (152 atoms): 2,760 to 8,044 s each on 4 vCPUs (AMD EPYC).", "r²SCAN relaxation, 127 runs (152 atoms): 263 to 1,882 s each on 16 vCPUs (AMD EPYC, Intel Xeon).", "HSE06 single point, 4 runs (152 atoms): 665 to 1,235 s each on 16 vCPUs (AMD EPYC, Intel Xeon)."]}